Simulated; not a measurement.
{"formula": "EuSe", "space_group": "Fm-3m", "property": "the elastic constants, and the bulk, shear and Young's moduli", "method": {"name": "small strains, starting from the crystal as relaxed in optB86b-vdW", "program": "VASP 6.6.1", "run_in": "optB86b-vdW", "as_run": ["VASP strained the relaxed crystal, in optB86b-vdW."], "in_general": "The cell is strained slightly along each independent direction, its atoms are relaxed, and the elastic constants are read from the stresses, in the ground state's own method and magnetic order. The moduli are Hill's means for a dense polycrystal at 0 K. They say how a perfect crystal gives at first, and nothing of when it yields or breaks. Our DFT code, VASP or ABINIT gives the forces and stresses, and our own scripts fit the constants to them. Outside our DFT code they also relax the atoms, and they correct VASP's stress for its cutoff.", "caveats": ["The ground state's runs didn't search the filling of the open d or f shell, so a state of lower energy, perhaps with a gap, may have been missed."]}, "notes": ["VASP strained the relaxed crystal, in optB86b-vdW."], "structure": {"cell": {"a": 6.038}, "sites": [["Eu", "4a", 0, 0, 0], ["Se", "4b", 0.5, 0.5, 0.5]], "relaxed_in": "optB86b-vdW", "starting_structure": "a measured one from the Crystallography Open Database"}, "values": {"bulk_modulus_in_GPa": 49, "shear_modulus_in_GPa": 35, "Young's_modulus_in_GPa": 84}, "notes_on_the_results": {"notes": ["Elastic constants in GPa (atoms relaxed under strains of about 2%): C₁₁ = 133, C₁₂ = 6.8, C₄₄ = 22.5.", "A polycrystal, by Hill's mean: bulk modulus 49.0 GPa, shear modulus 34.6 GPa, Young's modulus 83.9 GPa, Poisson's ratio 0.21."]}, "run_times": {"this_calculation": ["The learned potential PET-OMat, finite-difference Hessian to precondition DFT's relaxation, 3 runs (2 atoms): 1 to 2 s each on 4 vCPUs (AMD EPYC), summing to 4 s.", "VASP, optB86b-vdW relaxation in a fixed cell for the elastic constants, 3 runs (2 atoms, 19×19×19 k-mesh, spin-polarised, 1 step): 2.1 to 7.2 min each on 16 vCPUs, summing to 15 min.", "Together these used 4.1 vCPU-hours."]}}